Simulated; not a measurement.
{"formula": "MoN", "space_group": "P6_3/mmc", "property": "band gap", "method": {"name": "HSE06, without phonons or spin–orbit coupling", "program": "dft", "known_error": "In our tests HSE06 closed several narrow gaps, of up to 0.3 eV, and an optical one of 0.75 eV. A zero can also be false where the real crystal has a lower symmetry."}, "notes": ["The calculation keeps the crystal's symmetry, so it could miss a gap that needs orbitals or charges to order, or atoms to pair.", "The remaining notes are on the crystal's structure and ground state.", "A measured crystal that otherwise matches it is reported with a distortion to a lower symmetry, which the calculated one lacks."], "caution": "The crystal's structure or ground state is in some doubt; see the notes after the results.", "values": {"band_gap_eV": 0.0}, "measured": ["Measured on MoN (hexagonal, ordered, P63mc): band gap 0 eV (a metal, no gap).", "Measured on MoN (P63mc): band gap 0 eV (a metal, no gap)."], "structure": {"cell": {"a": 2.847, "c": 5.673}, "sites": [["Mo", "2a", 0, 0, 0], ["N", "2c", "1/3", "2/3", 0.25]], "relaxed_in": "r²SCAN", "starting_structure": "a calculated one from the Materials Project"}, "ground_state": {"method": "r²SCAN", "program": "dft", "energy_above_hull_meV_per_atom": 60, "band_gap_eV": 0.0, "magnetic_order": "none"}, "notes_on_the_results": {"notes": ["The remaining notes are on the crystal's structure and ground state.", "Another structure of this formula, a measured one (COD 1532798) in space group P6_3mc, lies 27 meV per atom below the crystal."]}, "run_times": {"this_property": ["HSE06 single point with band energies (4 atoms, 500 k-points, bands at 7 k-points): 29 s on 16 vCPUs (Intel Xeon).", "HSE06 single point (4 atoms, 500 k-points): 7 s on 16 vCPUs (Intel Xeon).", "Together these used 9.6 vCPU-minutes."]}}